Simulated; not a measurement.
{"formula": "MnAlTe4", "space_group": "P2/m", "property": "band gap", "method": {"name": "HSE06, without phonons or spin–orbit coupling", "program": "dft", "known_error": "In our tests HSE06 left no gap in two magnets that are measured to have one of about 1 eV or more."}, "notes": ["The calculation keeps the crystal's symmetry, so it could miss a gap that needs orbitals or charges to order, or atoms to pair.", "The remaining notes are on the crystal's structure and ground state.", "r²SCAN+rVV10 can give a metal moments that are too large, or that the real one lacks, and can choose the wrong order."], "caution": "The crystal's structure or ground state is in some doubt; see the notes after the results.", "values": {"band_gap_eV": 0.0}, "structure": {"cell": {"a": 6.018, "b": 3.909, "c": 6.833, "beta": 90.7}, "sites": [["Mn", "1a", 0, 0, 0], ["Al", "1f", 0, 0.5, 0.5], ["Te", "2m", 0.2589, 0, 0.678], ["Te", "2n", 0.25, 0.5, 0.1633]], "relaxed_in": "r²SCAN+rVV10", "starting_structure": "a calculated one from the Alexandria database"}, "ground_state": {"method": "r²SCAN+rVV10", "program": "dft", "energy_above_hull_meV_per_atom": 74, "band_gap_eV": 0.0, "band_gap_with_spin_orbit_eV": 0.0, "magnetic_order": "antiferromagnetic", "kind_of_order_is_decided_in_this_method": false}, "notes_on_the_results": {"notes": ["The remaining notes are on the crystal's structure and ground state.", "The magnetic order is undecided, since the lowest states are too close to rank with confidence.", "In its magnetic order, a distortion shifts atoms by up to 0.03 Å, which is averaged out in the structure that is given."]}, "run_times": {"this_property": ["HSE06 single point with band energies, 2 runs (24 atoms, 35 k-points, bands at 12 k-points, spin-polarised): 2.2 to 2.4 min each on 32 vCPUs (AMD EPYC).", "PBEsol+U single point, 2 runs (24 atoms, 8 k-points, spin-polarised): 16 to 21 s each on 4 vCPUs (AMD EPYC).", "PBEsol+U search for the lowest filling of the orbitals (24 atoms, 8 k-points, spin-polarised, light settings): 68 s on 4 vCPUs (AMD EPYC).", "Together these used 2.6 vCPU-hours."]}}